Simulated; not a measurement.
{"series": "Ions by the loss of Me from Nb(O)Meₙ, in the gas", "what_changes": "the number of Me ligands, n", "about": "These values are gathered from the members' own records, and the series may have further members that aren't given here. A pair of members is compared in the methods that have both. The methods disagree on it if two put it in opposite orders, each by more than any stated margin, and it's otherwise too close to tell if one is within that margin. Signs are counted likewise. A percentage is null where the mean size is within the margin. Agreement between methods doesn't show that they're right.", "quantities": [{"quantity": "the threshold at 0 K of dissociative attachment, with the electron on what is lost, in eV", "methods_and_checks": ["A threshold is the least energy that an electron has to bring for the parts at rest, with no barrier or resonance calculated, and a negative one means that the step gives out energy. Single points in PySCF, in a triple-zeta basis with diffuse functions (quadruple zeta for CCSD(T)), on ωB97X-D3(BJ) structures, with a shared spin–orbit shift and, unless the value is vertical, zero-point energy. A member may never have been made. Each ion has the lowest form that any start reached. Other isomers weren't searched for, and may lie lower. Thresholds of attachment aren't checked against measurements."], "members": [{"member": "e⁻ + Nb(O)Me → NbO + CH3⁻", "ωB97M-V": 2.57, "PBE0-D3(BJ)": 2.57, "r²SCAN-D4": 2.58, "B2GP-PLYP-D3(BJ)": 2.61, "CCSD(T)": 2.49}, {"member": "e⁻ + Nb(O)Me2 → Nb(O)Me + CH3⁻", "ωB97M-V": 2.95, "PBE0-D3(BJ)": 2.98, "r²SCAN-D4": 2.98, "B2GP-PLYP-D3(BJ)": 3.02, "CCSD(T)": 2.95}, {"member": "e⁻ + Nb(O)Me3 → Nb(O)Me2 + CH3⁻", "ωB97M-V": 3.04, "PBE0-D3(BJ)": 3.11, "r²SCAN-D4": 3.08, "B2GP-PLYP-D3(BJ)": 3.14, "CCSD(T)": 3.07}], "agreement": {"margin": 0.05, "all methods": {"on_each_member's_sign": {"agree": 3, "disagree": 0}, "on_each_pair's_order": {"agree": 3, "disagree": 0}}, "PBE0-D3(BJ) against ωB97M-V": {"on_each_member's_sign": {"agree": 3, "disagree": 0}, "on_each_pair's_order": {"agree": 3, "disagree": 0}, "mean_difference": 0.0333, "mean_absolute_difference_as_percent_of_the_mean_size": 1.2, "mean_absolute_difference_in_changes_between_members_as_percent_of_their_mean_size": 14.9}, "r²SCAN-D4 against ωB97M-V": {"on_each_member's_sign": {"agree": 3, "disagree": 0}, "on_each_pair's_order": {"agree": 3, "disagree": 0}, "mean_difference": 0.0267, "mean_absolute_difference_as_percent_of_the_mean_size": 0.9, "mean_absolute_difference_in_changes_between_members_as_percent_of_their_mean_size": 6.4}, "B2GP-PLYP-D3(BJ) against ωB97M-V": {"on_each_member's_sign": {"agree": 3, "disagree": 0}, "on_each_pair's_order": {"agree": 3, "disagree": 0}, "mean_difference": 0.07, "mean_absolute_difference_as_percent_of_the_mean_size": 2.5, "mean_absolute_difference_in_changes_between_members_as_percent_of_their_mean_size": 12.8}, "CCSD(T) against ωB97M-V": {"on_each_member's_sign": {"agree": 3, "disagree": 0}, "on_each_pair's_order": {"agree": 3, "disagree": 0}, "mean_difference": -0.0167, "mean_absolute_difference_as_percent_of_the_mean_size": 1.3, "mean_absolute_difference_in_changes_between_members_as_percent_of_their_mean_size": 23.4}}}, {"quantity": "the threshold at 0 K of dissociative ionisation, in eV", "methods_and_checks": ["A threshold is the least energy that an electron has to bring for the parts at rest, with no barrier or resonance calculated, and a negative one means that the step gives out energy. Single points in PySCF, in a triple-zeta basis with diffuse functions (quadruple zeta for CCSD(T)), on ωB97X-D3(BJ) structures, with a shared spin–orbit shift and, unless the value is vertical, zero-point energy. A member may never have been made. Each ion has the lowest form that any start reached. Other isomers weren't searched for, and may lie lower. The check that follows covers only the members that are marked as within it. On 16 measured thresholds of dissociative ionisation (of halomethanes, three hydrides and three carbonyls), ωB97M-V is off by a mean of 0.25 eV (2.1%), which passes the limit of 3% that was set beforehand, as do its trends."], "members": [{"member": "e⁻ + Nb(O)Me → NbO⁺ + CH3 + 2 e⁻", "ωB97M-V": 9.6, "PBE0-D3(BJ)": 9.76, "r²SCAN-D4": 9.92, "B2GP-PLYP-D3(BJ)": 9.67, "CCSD(T)": 9.73}, {"member": "e⁻ + Nb(O)Me2 → Nb(O)Me⁺ + CH3 + 2 e⁻", "ωB97M-V": 10.24, "PBE0-D3(BJ)": 10.24, "r²SCAN-D4": 10.22, "B2GP-PLYP-D3(BJ)": 10.21, "CCSD(T)": 10.31}, {"member": "e⁻ + Nb(O)Me3 → Nb(O)Me2⁺ + CH3 + 2 e⁻", "ωB97M-V": 10.46, "PBE0-D3(BJ)": 10.36, "r²SCAN-D4": 10.24, "B2GP-PLYP-D3(BJ)": 10.33, "CCSD(T)": 10.45}], "agreement": {"margin": 0.05, "all methods": {"on_each_member's_sign": {"agree": 3, "disagree": 0}, "on_each_pair's_order": {"agree": 2, "disagree": 0, "too_close_to_tell": 1}}, "PBE0-D3(BJ) against ωB97M-V": {"on_each_member's_sign": {"agree": 3, "disagree": 0}, "on_each_pair's_order": {"agree": 3, "disagree": 0}, "mean_difference": 0.02, "mean_absolute_difference_as_percent_of_the_mean_size": 0.9, "mean_absolute_difference_in_changes_between_members_as_percent_of_their_mean_size": 30.2}, "r²SCAN-D4 against ωB97M-V": {"on_each_member's_sign": {"agree": 3, "disagree": 0}, "on_each_pair's_order": {"agree": 2, "disagree": 0, "too_close_to_tell": 1}, "mean_difference": 0.0267, "mean_absolute_difference_as_percent_of_the_mean_size": 1.8, "mean_absolute_difference_in_changes_between_members_as_percent_of_their_mean_size": 62.8}, "B2GP-PLYP-D3(BJ) against ωB97M-V": {"on_each_member's_sign": {"agree": 3, "disagree": 0}, "on_each_pair's_order": {"agree": 3, "disagree": 0}, "mean_difference": -0.03, "mean_absolute_difference_as_percent_of_the_mean_size": 0.8, "mean_absolute_difference_in_changes_between_members_as_percent_of_their_mean_size": 23.3}, "CCSD(T) against ωB97M-V": {"on_each_member's_sign": {"agree": 3, "disagree": 0}, "on_each_pair's_order": {"agree": 3, "disagree": 0}, "mean_difference": 0.0633, "mean_absolute_difference_as_percent_of_the_mean_size": 0.7, "mean_absolute_difference_in_changes_between_members_as_percent_of_their_mean_size": 16.3}}}, {"quantity": "the threshold at 0 K of dissociative attachment, with the electron on what remains, in eV", "methods_and_checks": ["A threshold is the least energy that an electron has to bring for the parts at rest, with no barrier or resonance calculated, and a negative one means that the step gives out energy. Single points in PySCF, in a triple-zeta basis with diffuse functions (quadruple zeta for CCSD(T)), on ωB97X-D3(BJ) structures, with a shared spin–orbit shift and, unless the value is vertical, zero-point energy. A member may never have been made. Each ion has the lowest form that any start reached. Other isomers weren't searched for, and may lie lower. Thresholds of attachment aren't checked against measurements."], "members": [{"member": "e⁻ + Nb(O)Me → NbO⁻ + CH3", "note": "In the reference determinant of B2GP-PLYP-D3(BJ), NbO⁻ is a mixture of spins (⟨S²⟩ is 2.24, against 2.00 for a pure triplet), which makes B2GP-PLYP-D3(BJ) less sure.", "ωB97M-V": 1.47, "PBE0-D3(BJ)": 1.57, "r²SCAN-D4": 1.58, "B2GP-PLYP-D3(BJ)": 1.54, "CCSD(T)": 1.28}, {"member": "e⁻ + Nb(O)Me2 → Nb(O)Me⁻ + CH3", "note": "The doublet of Nb(O)Me⁻ lies too close to its quartet to be sure of its spin.", "ωB97M-V": 2.01, "PBE0-D3(BJ)": 1.92, "r²SCAN-D4": 1.89, "B2GP-PLYP-D3(BJ)": 2.08, "CCSD(T)": 1.97}, {"member": "e⁻ + Nb(O)Me3 → Nb(O)Me2⁻ + CH3", "note": "The methods disagree on the spin of Nb(O)Me2⁻: the singlet is lower in B2GP-PLYP-D3(BJ), by up to 0.05 eV. The relaxed Nb(O)Me2⁻ is taken as the triplet in every method.", "ωB97M-V": 2.05, "PBE0-D3(BJ)": 2.05, "r²SCAN-D4": 2.05, "B2GP-PLYP-D3(BJ)": 2.18, "CCSD(T)": 2.09}], "agreement": {"margin": 0.05, "all methods": {"on_each_member's_sign": {"agree": 3, "disagree": 0}, "on_each_pair's_order": {"agree": 2, "disagree": 0, "too_close_to_tell": 1}}, "PBE0-D3(BJ) against ωB97M-V": {"on_each_member's_sign": {"agree": 3, "disagree": 0}, "on_each_pair's_order": {"agree": 2, "disagree": 0, "too_close_to_tell": 1}, "mean_difference": 0.00333, "mean_absolute_difference_as_percent_of_the_mean_size": 3.4, "mean_absolute_difference_in_changes_between_members_as_percent_of_their_mean_size": 32.8}, "r²SCAN-D4 against ωB97M-V": {"on_each_member's_sign": {"agree": 3, "disagree": 0}, "on_each_pair's_order": {"agree": 2, "disagree": 0, "too_close_to_tell": 1}, "mean_difference": -0.00333, "mean_absolute_difference_as_percent_of_the_mean_size": 4.2, "mean_absolute_difference_in_changes_between_members_as_percent_of_their_mean_size": 39.7}, "B2GP-PLYP-D3(BJ) against ωB97M-V": {"on_each_member's_sign": {"agree": 3, "disagree": 0}, "on_each_pair's_order": {"agree": 2, "disagree": 0, "too_close_to_tell": 1}, "mean_difference": 0.09, "mean_absolute_difference_as_percent_of_the_mean_size": 4.9, "mean_absolute_difference_in_changes_between_members_as_percent_of_their_mean_size": 10.3}, "CCSD(T) against ωB97M-V": {"on_each_member's_sign": {"agree": 3, "disagree": 0}, "on_each_pair's_order": {"agree": 2, "disagree": 0, "too_close_to_tell": 1}, "mean_difference": -0.0633, "mean_absolute_difference_as_percent_of_the_mean_size": 4.9, "mean_absolute_difference_in_changes_between_members_as_percent_of_their_mean_size": 39.7}}}]}